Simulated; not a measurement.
{"formula": "Y6Ge2SiTe3", "space_group": "C2/m", "property": "band gap", "method": {"name": "HSE06, without phonons or spin–orbit coupling, but for the values that name the coupling", "program": "dft", "known_error": "In our tests HSE06 closed several narrow gaps, of up to 0.3 eV, and an optical one of 0.75 eV. A zero can also be false where the real crystal has a lower symmetry."}, "notes": ["The calculation keeps the crystal's symmetry, so it could miss a gap that needs orbitals or charges to order, or atoms to pair."], "values": {"band_gap_eV": 0.0, "band_gap_with_spin_orbit_eV": 0.0}, "structure": {"cell": {"a": 18.691, "b": 4.225, "c": 8.598, "beta": 104.69}, "sites": [["Y", "4i", 0.1594, 0, 0.1], ["Y", "4i", 0.1734, 0, 0.5662], ["Y", "4i", 0.4933, 0, 0.7677], ["Ge", "4i", 0.3334, 0, 0.6668], ["Si", "2a", 0, 0, 0], ["Te", "2c", 0, 0, 0.5], ["Te", "4i", 0.3332, 0, 0.1667]], "relaxed_in": "r²SCAN+rVV10", "starting_structure": "a calculated one from the Alexandria database"}, "ground_state": {"method": "r²SCAN+rVV10", "program": "dft", "energy_above_hull_meV_per_atom": 6, "band_gap_eV": 0.0, "band_gap_with_spin_orbit_eV": 0.0, "magnetic_order": "none"}, "notes_on_the_results": {"notes": ["When HSE06 is made self-consistent with spin–orbit coupling, there is still no gap."]}, "run_times": {"this_property": ["HSE06 single point with band energies (12 atoms, 80 k-points, bands at 4 k-points): 33 s on 32 vCPUs (AMD EPYC).", "r²SCAN+SOC single point with band energies (12 atoms, 96 k-points, with a search for the band edges over many further k-points): 28 s on 16 vCPUs (AMD EPYC).", "HSE06+SOC single point with band energies (12 atoms, 80 k-points, bands at 2 k-points): 8.2 min on 16 vCPUs (AMD EPYC).", "r²SCAN single point (12 atoms, 36 k-points): 11 s on 4 vCPUs (AMD EPYC).", "r²SCAN single point (12 atoms, 288 k-points): 16 s on 16 vCPUs (AMD EPYC).", "r²SCAN single point with band energies, 3 runs (12 atoms, 135 k-points): from 7 s (bands at 15 k-points) to 17 s (bands at 204 k-points) on 16 vCPUs (AMD EPYC), summing to 33 s.", "Together these used 2.8 vCPU-hours."]}}